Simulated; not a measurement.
{"formula": "IrO2", "space_group": "P4_2/mnm", "property": "barrier to an atom's migration", "of": {"atom": "O", "mechanism": "vacancy", "path": "the easiest"}, "method": {"name": "r²SCAN in a supercell, on paths from nudged elastic bands in the learned potential PET-MAD", "program": "The DFT code, with UPET 0.3.1 and ASE 3.30 for the paths"}, "notes": ["The barrier is the least energy, above the lowest form of one isolated vacancy, at which the hops that were found join into an endless path. The energy to make the vacancy, its binding to other defects, and zero-point motion are left out.", "The supercell has 48 atoms and repeats every 9.0 Å, with the crystal's lattice held. The vacancy is neutral, since the crystal is a metal.", "The potential's own values and the size corrections come from structures that the learned potential PET-MAD relaxed and DFT didn't. The potential was trained on r²SCAN.", "Each energy has its own size correction, for the strain between the defect and its periodic copies, which the potential finds in a cell of 288 atoms.", "Fixed settings of the search for hops, unless a run says otherwise: BFGS relaxes the defect's forms to 0.015 eV/Å or for 150 steps, whichever comes first. A band starts with 5 to 9 images between its ends, and has springs of 1 eV/Å² and the improved tangent. FIRE moves it to 0.3 eV/Å or for 25 steps, and then, with its top image climbing and looser limits for the others, to 0.04 eV/Å or for 80 steps. A band that passes a resting place is split there. A top image that hasn't settled is then moved on its own, by BFGS. A hop is given up if its ends relax to other places, if over 0.12 eV/Å is left on its top image, or if an atom jumps over 2.2 Å between images. In a larger cell BFGS relaxes each form and saddle to 0.01 eV/Å or for 110 steps, with a saddle kept from moving along its band. Any band still running 120 minutes into the search is stopped, and so is any relaxation at 180 minutes.", "Fixed settings of DFT's correction of a hop: it takes up to 10 quasi-Newton steps, which start from the potential's force constants and move no atom over 0.2 Å. They end once the next is predicted to change the energy by under 0.02 eV, or 0.06 after the last that is allowed, and that change is added. A saddle whose first forces reach 0.15 eV/Å (rms) is also tested by a step off it.", "The values leave out spin–orbit coupling."], "caution": "Some of these results are doubtful; see the notes after them.", "values": {"barrier_eV": 3.59, "path_crosses_the_crystal": "in all three directions", "hops_calculated_in_DFT": [{"between": "two O sites", "length_Å": 2.79, "saddle_above_the_lowest_form_eV": 3.59}], "neighbours_of_the_moving_atom": {"at_the_limiting_saddle": "2 Ir at 1.86 to 2.14 Å and 4 O at 2.38 to 2.62 Å", "nearest_other_atom_there": "Ir at 2.60 Å", "nearest_Ir_there_had_they_not_moved": "1.85 to 2.25 Å", "nearest_Ir_when_it_is_on_its_lattice_site": "3 at 1.96 to 1.99 Å"}, "size_correction_in_the_barrier_eV": 0.0, "by_the_learned_potential_alone": {"barrier_eV": 3.52, "energies_along_the_limiting_hop_without_size_correction_eV": [0.0, 0.82, 2.69, 3.53, 2.59, 0.62, 0.01], "limiting_hop_bows_by_Å": 0.4}}, "structure": {"cell": {"a": 4.487, "c": 3.162}, "sites": [["Ir", "2a", 0, 0, 0], ["O", "4f", 0.3086, 0.3086, 0]], "relaxed_in": "r²SCAN", "starting_structure": "a measured one from the Crystallography Open Database"}, "ground_state": {"method": "r²SCAN", "program": "dft", "energy_above_hull_meV_per_atom": 0, "magnetic_order": "none"}, "notes_on_the_results": {"notes": ["On the potential's vacancy and saddle, r²SCAN found forces of 0.24 eV/Å (rms). Relaxing them in r²SCAN moved atoms by up to 0.07 Å. That took 1 step for the vacancy and 1 step for the saddle.", "The potential's own barrier is rough, as any over 3 eV is, since a potential learns few cells that are so squeezed.", "In the supercell the potential has 3.53 eV for the saddle that limits its own easiest path, and on the same structures, with no atom moved, a second potential, PET-OMat, has 3.34 eV.", "The search follows a limited number of forms and hops, and can miss a lower path. Of 6 candidate hops, 3 were followed to a saddle."]}, "run_times": {"this_property": ["The learned potential PET-MAD, relaxations and nudged elastic bands for a vacancy's hops (47 atoms, at least 3 paths, minima and saddles relaxed again with 287 atoms): 3.5 min on 16 vCPUs (AMD EPYC).", "The learned potential PET-MAD, finite-difference Hessian to precondition DFT's steps, 2 runs (47 atoms): 44 to 46 s each on 4 vCPUs (AMD EPYC).", "r²SCAN single point, 5 runs (47 atoms, 5×5×5 k-mesh): 47 to 94 s each on 16 vCPUs, summing to 6.1 min.", "Together these used 2.7 vCPU-hours."]}}